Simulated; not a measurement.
{"formula": "LaHfCu10", "space_group": "Pmmm", "property": "plasma frequency and Fermi velocity", "method": {"name": "r²SCAN", "program": "Our DFT code and BoltzTraP2 26.3.1", "known_error": "In our tests on 28 metals, its plasma frequencies missed the measured ones by 13% in the median and were mostly too high, most of all in the magnets Fe and FeSn, at 1.7 and 2.6 times the measured."}, "notes": ["BoltzTraP2 interpolated the bands from 1368 irreducible k-points. The sums over the Fermi surface are at 300 K, without spin–orbit coupling. The plasma frequency is Drude's, unscreened. All electrons are taken to have one mean free path λ, which isn't calculated. Correlations that make electrons heavier are left out."], "values": {"plasma_frequency_eV": 4.54, "rms_fermi_velocity_1e5_m_per_s": 4.35, "resistivity_times_mean_free_path_1e-16_ohm_m2": 11.1, "lowest_plasma_frequency_eV": 3.71, "highest_plasma_frequency_eV": 5.67, "resistivity_times_mean_free_path_along_best_axis_1e-16_ohm_m2": 7.64, "resistivity_times_mean_free_path_along_worst_axis_1e-16_ohm_m2": 15.4}, "structure": {"cell": {"a": 4.054, "b": 4.963, "c": 8.628}, "sites": [["La", "1a", 0, 0, 0], ["Hf", "1g", 0, 0.5, 0.5], ["Cu", "1d", 0.5, 0, 0.5], ["Cu", "1f", 0.5, 0.5, 0], ["Cu", "2q", 0, 0, 0.3448], ["Cu", "2r", 0, 0.5, 0.183], ["Cu", "4v", 0.5, 0.2577, 0.2641]], "relaxed_in": "r²SCAN", "starting_structure": "a calculated one from the Alexandria database"}, "ground_state": {"method": "r²SCAN", "program": "our DFT code", "energy_above_hull_meV_per_atom": 54, "magnetic_order": "none"}, "repeats": [{"of": "a sum over the Fermi surface", "report": ["Fermi surface at 300 K, on the structure that our DFT code relaxed, by BoltzTraP2 on VASP's bands in r²SCAN without spin–orbit coupling.", "The plasma frequency is 5.65 eV along a, 3.97 along b and 3.70 along c, with a root mean square of 4.52. The root-mean-square velocity is 4.33 × 10⁵ m/s. On its own k-mesh and at 300 K, this sum has 0.60 states per eV and atom at the Fermi level.", "With one mean free path for all electrons, the resistivity times that path is 7.67 × 10⁻¹⁶ Ω m² along a, 13.5 along b and 15.5 along c, with a harmonic mean of 11.1.", "Each run chooses its own uniform k-mesh, which here has 9,108 points, so part of any difference from another run may be the mesh's."], "run_times": {"this_calculation": ["BoltzTraP2, band interpolation and Boltzmann transport, 4 runs (12 atoms, 9 bands): from 5 s (90 irreducible k-points) to 16 s (1,368 irreducible k-points) on 4 vCPUs (AMD EPYC), summing to 36 s."]}}], "notes_on_the_results": {"notes": ["The plasma frequency is 5.67 eV along a, 3.98 along b and 3.71 along c, with a root mean square of 4.54. On their own k-mesh, these sums have 0.60 states per eV and atom at the Fermi level.", "The resistivity times λ is 7.64 × 10⁻¹⁶ Ω m² along a, 13.4 along b and 15.4 along c, with a harmonic mean of 11.1."]}, "run_times": {"this_property": ["Our DFT code, r²SCAN single point with band energies, 8 runs (12 atoms, 252 k-points): from 20 s (bands at 90 k-points) to 57 s (bands at 320 k-points) on 16 vCPUs, summing to 5.0 min.", "BoltzTraP2, band interpolation and Boltzmann transport, 4 runs (12 atoms, 9 bands): from 3 s (90 irreducible k-points) to 12 s (1,368 irreducible k-points) on 4 vCPUs (AMD EPYC), summing to 26 s.", "Together these used 83 vCPU-minutes."]}}